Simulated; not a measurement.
{"molecule": "ZrI2", "what": "How zirconium diiodide ionises, takes up an electron and breaks into ions, in the gas", "formula": "I2Zr", "about": "Each species is calculated as one molecule in vacuum, in its lowest form found. Molecules are chosen to fill series, and some have never been made.", "series": ["The ions of MI2, in the gas", "The ions of ZrX2, in the gas", "The ions of ZrCl₂₋ₙIₙ, in the gas", "The ions of ZrIₙ, in the gas", "Ions by the loss of I from MI2, in the gas", "Ions by the loss of X from ZrX2, in the gas", "Ions by the loss of I from ZrIₙ, in the gas"], "method": {"program": "PySCF 2.15.1, with density fitting. Our own code converges most of its orbitals, by direct minimisation, moves the atoms, and does some of its sums in a faster order.", "structures": "Relaxed in ωB97X-D3(BJ) and def2-TZVP (def2-SVP on C and H past 12 atoms), with core potentials beyond Kr, and with diffuse s and p functions for an anion. Differences of its forces gave the harmonic vibrations. Hirshfeld's charges and spins rest on spherical, spin-restricted Hartree–Fock atoms in their ground configurations, with fractional fillings.", "search": "A neutral's shapes, conformers and spins were searched with the learned potential OrbMol-v2, and then with DFT. Each ion was relaxed in its likely spins, first in def2-SVP, from the neutral's structure, from forms that the potential proposed and, with up to 8 atoms, from stretched and bent ones. It's the lowest form that any start reached, even if its bonds changed. Other isomers weren't searched for, and may lie lower.", "energies": "Differences of single points on those structures, with all electrons and scalar relativity (X2C), in x2c-TZVPPall with diffuse s, p and d functions (on H, x2c-TZVPall with a diffuse s). Each electronic state is the lowest found in ωB97X-D3(BJ), and the other methods start from it. Open shells are unrestricted, and so is a singlet where that was found to lower it. The main method is ωB97M-V, whose VV10 term is added after convergence, and B2GP-PLYP is a double hybrid. Each species has the spin that is lowest in ωB97M-V, unless all three other functionals put another lower. PBE0, and r²SCAN more so, tend to spread a hole or an extra electron too widely, which makes such ions too stable. An anion counts only if it holds its electron, in ωB97M-V and at its own structure, since the energy of one that doesn't depends on the basis.", "CCSD(T)": "On BHandHLYP's determinant of the same state, in x2c-QZVPPall with diffuse s to f functions (on H, x2c-TZVPPall with diffuse s and p). The empty orbitals are cut to the natural ones with fillings over about 10⁻⁴, and MP2 adds the rest. The valence is correlated, with the outer core of groups 1 to 12 and the filled d shell of groups 13 and 14. It isn't extrapolated to a complete basis.", "shared_terms": "Every method's value includes the same spin–orbit shift, from two-component X2C with Boettger's screening, in a split-valence basis, with 30% exact and 70% non-collinear Slater exchange, whose spin part is scaled where a transition metal's spin would otherwise change. In tests that scaling itself lowered a state by up to 0.14 eV (2% of an ionisation energy), and which states had it isn't recorded. The shift can also miss much of a degenerate level's lowering, which matters most in small radicals of heavy metals. Adiabatic values and thresholds are for 0 K, with the same unscaled zero-point energies. Vertical ones have none. An affinity is positive where the anion lies below the neutral.", "neutrals_whose_search_was_refined_in_PBE0-D3(BJ)_in_dft": ["ZrI2", "ZrI"]}, "checks_against_measurements": ["On 24 measured vertical ionisation energies of transition metals' compounds (d⁰ and d¹⁰ halides and oxides, metallocenes and two carbonyls), ωB97M-V is off by a mean of 0.22 eV (2.3%), which passes the limit of 5% that was set beforehand, as do its trends. Its mean signed error is -0.7%, and its largest is 0.64 eV. Its differences between related molecules are 32% off, and 27 of the 30 that are clearly not zero have the right sign. The other methods' mean errors are PBE0-D3(BJ) 3.5% on 24, r²SCAN-D4 4.2% on 24, B2GP-PLYP-D3(BJ) 4.2% on 24, CCSD(T) 1.6% on 16.", "On 23 measured adiabatic ionisation energies of transition metals' compounds (small oxides, carbonyls, Cp compounds and three monofluorides), ωB97M-V is off by a mean of 0.22 eV (2.9%), which passes the limit of 5% that was set beforehand, as do its trends. It had no case like this one, so this counts as unchecked.", "On 36 measured adiabatic electron affinities of transition metals' compounds (mostly oxides and carbonyls, with only two halides), ωB97M-V is off by a mean of 0.20 eV (9.8%), which passes the limit of 12% that was set beforehand, as do its trends. It had no case like this one, so this counts as unchecked.", "On 14 measured vertical detachment energies (two thirds of them of metal halides' closed-shell anions), ωB97M-V is off by a mean of 0.13 eV (2.7%), but that is too few to judge. It gave no value for 1 more. Its mean signed error is -2.0%, and its largest is 0.22 eV. Its differences between related molecules are 17% off, and 5 of the 5 that are clearly not zero have the right sign. The other methods' mean errors are PBE0-D3(BJ) 11.1% on 14, r²SCAN-D4 15.0% on 14, B2GP-PLYP-D3(BJ) 5.4% on 14, CCSD(T) 1.2% on 14.", "On 16 measured thresholds of dissociative ionisation (of halomethanes, three hydrides and three carbonyls), ωB97M-V is off by a mean of 0.25 eV (2.1%), which passes the limit of 3% that was set beforehand, as do its trends. It had no case like this one, so this counts as unchecked.", "Vertical affinities and the other thresholds have no check of their own."], "check_of_the_search": "120 of these molecules, of up to 25 atoms, were drawn at random and calculated again from other starts, with twice the search. Of 63 main-group ones, 59 kept their ionisation energies and adiabatic affinity within 0.05 eV (about 0.5% of an ionisation energy), and in 1 a value changed by over 0.2 eV or only one search found the ion. Of 57 with a transition metal, 54 kept their ionisation energies and adiabatic affinity within 0.05 eV (about 0.5% of an ionisation energy), and in none a value changed by over 0.2 eV or only one search found the ion.", "check_in_a_second_code": "Psi4 1.11 repeated ωB97M-V's single points for 56 small molecules drawn at random, from its own first guess and with no search for the electronic state. Of 99 adiabatic ionisation energies and affinities, 88 agree within 0.02 eV (about 0.2% of an ionisation energy, or 1% of an affinity), and 9 differ by over 0.1 eV. In 8 of those Psi4's total energies are the higher, as they would be if it stopped in a higher state. The median difference is 0.3 meV. ", "doubts": ["ωB97X-D3(BJ)'s bonds from iodine to heavy atoms are often 1 to 2% shorter than PBE0-D3(BJ)'s, and probably too short and stiff. We estimate that this lowers every method's vertical affinity and detachment energy by about 0.05 eV for each iodine, and by up to 0.3 eV (10 to 17%) in SnI4.", "Some of these results are doubtful; see the notes after them."], "ionisation": {"vertical_ionisation_energy": {"eV": {"ωB97M-V": 7.3, "PBE0-D3(BJ)": 7.31, "r²SCAN-D4": 7.34, "B2GP-PLYP-D3(BJ)": 7.27, "CCSD(T)": 7.34}, "agreement": "They agree on its sign, and span 0.07 eV (1% of ωB97M-V's).", "of_which_eV": {"spin–orbit": -0.02}}, "adiabatic_ionisation_energy": {"eV": {"ωB97M-V": 7.07, "PBE0-D3(BJ)": 6.98, "r²SCAN-D4": 6.96, "B2GP-PLYP-D3(BJ)": 6.93, "CCSD(T)": 7.01}, "agreement": "They agree on its sign, and span 0.14 eV (2% of ωB97M-V's).", "of_which_eV": {"zero-point": 0.01, "spin–orbit": -0.02}}, "the_ion's_relaxation_from_the_neutral's_structure_in_ωB97M-V_eV": -0.24, "the_orbital_that_is_emptied_in_ωB97M-V": {"percent_on": {"Zr 4d": 51, "Zr 5s": 43}, "rms_radius_Å": 1.7, "without_that_electron_it_is_a": "doublet"}}, "attachment": {"vertical_electron_affinity": {"eV": {"ωB97M-V": 1.6, "PBE0-D3(BJ)": 1.37, "r²SCAN-D4": 1.37, "B2GP-PLYP-D3(BJ)": 1.46, "CCSD(T)": 1.58}, "agreement": "They agree on its sign, and span 0.23 eV (14% of ωB97M-V's).", "of_which_eV": {"spin–orbit": 0.02}}, "adiabatic_electron_affinity": {"eV": {"ωB97M-V": 1.75, "PBE0-D3(BJ)": 1.49, "r²SCAN-D4": 1.51, "B2GP-PLYP-D3(BJ)": 1.59, "CCSD(T)": 1.72}, "agreement": "They agree on its sign, and span 0.26 eV (15% of ωB97M-V's).", "of_which_eV": {"zero-point": 0.0, "spin–orbit": 0.02}}, "anion's_vertical_detachment_energy": {"eV": {"ωB97M-V": 1.74, "PBE0-D3(BJ)": 1.48, "r²SCAN-D4": 1.49, "B2GP-PLYP-D3(BJ)": 1.57, "CCSD(T)": 1.68}, "agreement": "They agree on its sign, and span 0.26 eV (15% of ωB97M-V's).", "of_which_eV": {"spin–orbit": 0.02}}, "the_ion's_relaxation_from_the_neutral's_structure_in_ωB97M-V_eV": -0.15, "the_extra_electron's_orbital_in_the_relaxed_anion_in_ωB97M-V": {"percent_on": {"Zr 5s": 53, "Zr 4d": 45}, "rms_radius_Å": 2.1, "without_that_electron_it_is_a": "triplet"}}, "breaking": {"a_threshold_is": "The least energy that an electron has to bring, for two parts at rest in their lowest forms. An ion can appear later than that, since no barrier or rate of breaking is calculated, and attachment happens only at the molecule's resonances, which aren't calculated either. A negative threshold means that the step gives out energy. To break a bond into neutrals or an ion pair, an electron usually has to excite the molecule first, which can take several eV more than the energy given. Only the breaks that are listed were calculated, and another, such as one within a ligand or the loss of H2 or HX, may need less.", "breaks": [{"parts": [{"species": "ZrI", "name": "zirconium monoiodide", "spins": {"ZrI": "quartet", "ZrI⁺": "triplet", "ZrI⁻": "triplet"}, "in_ωB97M-V_eV": {"adiabatic ionisation energy": 6.46, "adiabatic electron affinity": 1.26}}, {"species": "I", "name": "iodine atom", "spins": {"I": "doublet", "I⁺": "triplet", "I⁻": "singlet"}, "in_ωB97M-V_eV": {"adiabatic ionisation energy": 10.32, "adiabatic electron affinity": 2.92}}], "thresholds": [{"bond dissociation energy at 0 K": "ZrI2 → ZrI + I", "eV": {"ωB97M-V": 3.8, "PBE0-D3(BJ)": 3.83, "r²SCAN-D4": 3.8, "B2GP-PLYP-D3(BJ)": 4.05, "CCSD(T)": 3.96}, "agreement": "They agree on its sign, and span 0.25 eV (7% of ωB97M-V's).", "of_which_eV": {"zero-point": -0.02, "spin–orbit": -0.29}}, {"dissociative ionisation": "e⁻ + ZrI2 → ZrI⁺ + I + 2 e⁻", "eV": {"ωB97M-V": 10.25, "PBE0-D3(BJ)": 10.34, "r²SCAN-D4": 10.36, "B2GP-PLYP-D3(BJ)": 10.39, "CCSD(T)": 10.33}, "agreement": "They agree on its sign, and span 0.14 eV (1% of ωB97M-V's).", "of_which_eV": {"zero-point": -0.01, "spin–orbit": -0.3}, "dissociation_energy_of_ZrI2⁺_into_these_in_ωB97M-V_eV": 3.18}, {"dissociative ionisation": "e⁻ + ZrI2 → ZrI + I⁺ + 2 e⁻", "eV": {"ωB97M-V": 14.12, "PBE0-D3(BJ)": 14.2, "r²SCAN-D4": 14.19, "B2GP-PLYP-D3(BJ)": 14.31, "CCSD(T)": 14.22}, "agreement": "They agree on its sign, and span 0.19 eV (1% of ωB97M-V's).", "of_which_eV": {"zero-point": -0.02, "spin–orbit": -0.5}, "dissociation_energy_of_ZrI2⁺_into_these_in_ωB97M-V_eV": 7.05}, {"dissociative attachment": "e⁻ + ZrI2 → ZrI⁻ + I", "eV": {"ωB97M-V": 2.54, "PBE0-D3(BJ)": 2.79, "r²SCAN-D4": 2.81, "B2GP-PLYP-D3(BJ)": 2.87, "CCSD(T)": 2.55}, "agreement": "They agree on its sign, and span 0.33 eV (13% of ωB97M-V's).", "of_which_eV": {"zero-point": -0.02, "spin–orbit": -0.28}, "dissociation_energy_of_ZrI2⁻_into_these_in_ωB97M-V_eV": 4.29}, {"dissociative attachment": "e⁻ + ZrI2 → ZrI + I⁻", "eV": {"ωB97M-V": 0.87, "PBE0-D3(BJ)": 0.87, "r²SCAN-D4": 0.8, "B2GP-PLYP-D3(BJ)": 1.13, "CCSD(T)": 1.02}, "agreement": "They agree on its sign, and span 0.33 eV (38% of ωB97M-V's).", "of_which_eV": {"zero-point": -0.02, "spin–orbit": 0.02}, "dissociation_energy_of_ZrI2⁻_into_these_in_ωB97M-V_eV": 2.63}, {"ion pair": "e⁻ + ZrI2 → ZrI⁺ + I⁻ + e⁻", "eV": {"ωB97M-V": 7.33, "PBE0-D3(BJ)": 7.37, "r²SCAN-D4": 7.35, "B2GP-PLYP-D3(BJ)": 7.48, "CCSD(T)": 7.4}, "agreement": "They agree on its sign, and span 0.15 eV (2% of ωB97M-V's).", "of_which_eV": {"zero-point": -0.01, "spin–orbit": 0.01}}]}], "notes": ["In ωB97M-V the lowest dissociative ionisation here is e⁻ + ZrI2 → ZrI⁺ + I + 2 e⁻, at 10.25 eV. It's the lowest in the other methods too.", "In ωB97M-V the lowest dissociative attachment here is e⁻ + ZrI2 → ZrI + I⁻, at 0.87 eV. It's the lowest in the other methods too."]}, "structures": [{"species": "ZrI2", "spin": "triplet", "⟨S²⟩_in_ωB97M-V": 2.0, "spins_relaxed": ["singlet", "triplet"], "electronic_energies_of_other_low_spins_over_this_one_eV": {"singlet": {"ωB97M-V": 0.08, "PBE0-D3(BJ)": 0.17, "r²SCAN-D4": 0.19, "B2GP-PLYP-D3(BJ)": 0.15, "note": "This is a mixture of spins (⟨S²⟩ is 0.87 in ωB97M-V), so the pure singlet's gap may differ much. It's probably about twice as large."}}, "in_ωB97X-D3(BJ)": {"parts": [{"part": "Zr", "count": 1, "Hirshfeld_charge_e": 0.37, "Hirshfeld_spin": 1.93}, {"part": "I", "count": 2, "distances_Å": {"Zr–I": 2.679}, "Hirshfeld_charge_e": -0.18, "Hirshfeld_spin": 0.04}], "angles_degrees": {"I–Zr–I": [154]}, "zero_point_energy_eV": 0.03, "harmonic_wavenumbers_cm⁻¹": "23 175 284", "atoms_Å": "Zr 0.000 0.000 0.000; I -2.449 0.002 1.086; I 1.974 -1.013 -1.500"}}, {"species": "ZrI2⁺", "spin": "doublet", "⟨S²⟩_in_ωB97M-V": 0.75, "spins_relaxed": ["doublet", "quartet"], "starts_relaxed": {"by the learned potential": 36, "by DFT": 9}, "in_ωB97X-D3(BJ)": {"parts": [{"part": "Zr", "count": 1, "Hirshfeld_charge_e": 0.82, "Hirshfeld_spin": 1.0}, {"part": "I", "count": 2, "distances_Å": {"Zr–I": 2.569}, "Hirshfeld_charge_e": 0.09, "Hirshfeld_spin": 0.0}], "angles_degrees": {"I–Zr–I": [110]}, "zero_point_energy_eV": 0.04, "harmonic_wavenumbers_cm⁻¹": "55 272 311", "atoms_Å": "Zr 0.000 0.000 0.000; I -2.401 -0.784 0.470; I 1.164 -1.617 -1.622"}}, {"species": "ZrI2⁻", "spin": "doublet", "⟨S²⟩_in_ωB97M-V": 0.75, "spins_relaxed": ["doublet", "quartet"], "electronic_energies_of_other_low_spins_over_this_one_eV": {"quartet": {"ωB97M-V": 0.22, "PBE0-D3(BJ)": -0.1, "r²SCAN-D4": -0.13, "B2GP-PLYP-D3(BJ)": 0.17}}, "starts_relaxed": {"by the learned potential": 36, "by DFT": 14}, "in_ωB97X-D3(BJ)": {"parts": [{"part": "Zr", "count": 1, "Hirshfeld_charge_e": -0.26, "Hirshfeld_spin": 0.99}, {"part": "I", "count": 2, "distances_Å": {"Zr–I": 2.736}, "Hirshfeld_charge_e": -0.37, "Hirshfeld_spin": 0.01}], "angles_degrees": {"I–Zr–I": [180]}, "zero_point_energy_eV": 0.028, "harmonic_wavenumbers_cm⁻¹": "33 35 140 246", "atoms_Å": "Zr 0.000 0.000 0.000; I -2.319 0.551 1.344; I 2.319 -0.553 -1.344"}}], "notes_on_the_results": {"doubts": ["The spin–orbit shift, which is only rough for a transition metal's ions, is 0.50 eV for e⁻ + ZrI2 → ZrI + I⁺ + 2 e⁻.", "The methods disagree on the spin of ZrI2⁻: the quartet is lower in PBE0-D3(BJ) and r²SCAN-D4, by up to 0.13 eV. The relaxed ZrI2⁻ is taken as the doublet in every method.", "The doublet of ZrI lies too close to its quartet to be sure of its spin.", "In the reference determinant of B2GP-PLYP-D3(BJ), ZrI⁻ is a mixture of spins (⟨S²⟩ is 2.24, against 2.00 for a pure triplet), which makes B2GP-PLYP-D3(BJ) less sure."]}, "run_times": ["ωB97X-D3(BJ) relaxations of a neutral species, with its vibrations, and its single points in four functionals and with spin–orbit coupling, and its ions at that structure, its Hartree–Fock orbitals and its dipole in small fields, in PySCF, 3 runs (1 to 3 atoms): 43 to 1,206 s each on 4 vCPUs (AMD EPYC).", "CCSD(T) in a quadruple-zeta basis, in PySCF, 3 runs (3 atoms): 241 to 958 s each on 8 vCPUs (AMD EPYC, Intel Xeon).", "search over the ions' shapes, conformers and spins, with the learned potential OrbMol-v2 (3 atoms): 22 s on 4 vCPUs (AMD EPYC).", "ωB97X-D3(BJ) relaxations of a cation, with its vibrations, and its single points in four functionals and with spin–orbit coupling, in PySCF, 3 runs (1 to 3 atoms): 61 to 429 s each on 4 vCPUs (AMD EPYC, Intel Xeon).", "ωB97X-D3(BJ) relaxations of an anion, with its vibrations, and its single points in four functionals and with spin–orbit coupling, in PySCF, 3 runs (1 to 3 atoms): 39 to 1,132 s each on 4 vCPUs (AMD EPYC, Intel Xeon).", "CCSD(T) in a quadruple-zeta basis, in PySCF, 6 runs (1 to 2 atoms): 11 to 223 s each on 4 vCPUs (AMD EPYC)."]}